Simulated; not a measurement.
{"formula": "Cu2InVS4", "space_group": "Ama2", "property": "effective masses", "method": {"name": "r²SCAN without spin–orbit coupling or phonons, as the bare bands' conductivity masses, averaged over each edge's carriers at 300 K", "program": "The DFT code and BoltzTraP2 26.3.1"}, "notes": ["A carrier's mass is the harmonic mean over directions.", "The distance to the next band is the least at one k-point, among the states within 0.1 eV of the edge.", "Coordinates of k are in the reciprocal axes of the conventional cell.", "The remaining notes are on the crystal's structure and ground state.", "r²SCAN puts Cu's and Ag's filled d levels too high, so such a compound's gap is typically 0.6 to 1.1 eV too narrow, and can close."], "caution": "Some of these results are doubtful; see the notes after them.", "structure": {"cell": {"a": 7.333, "b": 18.231, "c": 5.378}, "sites": [["Cu", "4a", 0, 0, 0], ["Cu", "4b", 0.25, 0.1075, 0.4869], ["In", "4b", 0.25, 0.316, 0.3644], ["V", "4b", 0.25, 0.1075, 0.9862], ["S", "4b", 0.25, 0.0081, 0.749], ["S", "4b", 0.25, 0.2039, 0.7567], ["S", "8c", 0.006, 0.1066, 0.2208]], "relaxed_in": "r²SCAN", "starting_structure": "a calculated one from the Open Quantum Materials Database"}, "values": {"electron_mass_mₑ": 3.9, "electron_masses_by_direction_mₑ": {"along c": 2.8, "along a": 3.7, "along b": 7.2}, "electron_density_of_states_mass_mₑ": 4.1, "effective_density_of_conduction_states_at_300_K_per_cm3": 2.1e+20, "conduction_bottom_at": "Γ", "distance_to_the_next_conduction_band_eV": 0.0, "hole_mass_mₑ": 2.5, "hole_masses_by_direction_mₑ": {"along c": 1.9, "along a": 1.9, "along b": 6.8}, "hole_density_of_states_mass_mₑ": 5.0, "effective_density_of_valence_states_at_300_K_per_cm3": 2.8e+20, "valence_top_at": "zone-boundary point k = (0, 0.5, 0.5)", "distance_to_the_next_valence_band_eV": 0.01}, "ground_state": {"method": "r²SCAN", "program": "dft", "energy_above_hull_meV_per_atom": 113, "magnetic_order": "none"}, "notes_on_the_results": {"on_the_method": {"known_error": "We have no test on bands as narrow as its electrons', whose masses depend strongly on the functional, and whose real carriers often hop as small polarons, while in our tests the holes' masses of nine semiconductors were 13% off HSE06's."}}, "run_times": {"this_property": ["r²SCAN single point with band energies, 5 runs (16 atoms, 36 k-points): from 11 s (bands at 40 k-points) to 46 s (bands at 320 k-points) on 16 vCPUs, summing to 2.7 min.", "BoltzTraP2, band interpolation and Boltzmann transport (16 atoms, 9 bands, 489 irreducible k-points): 5 s on 4 vCPUs (AMD EPYC).", "Together these used 44 vCPU-minutes."]}}